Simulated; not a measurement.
{"title": "Selective deposition: a molecule's loss from a full layer of Si(nPr)Cl₃ [trichloro(propyl)silane] on amorphous Si₃N₄ with 4.3 NH₂ and 4.3 NH per nm², by H₂ [hydrogen]", "notation": "A star marks what is bound to the surface. Where an atom or a bond is called the face's, it may be the layer's.", "scope": "Only a few sorts of loss were searched, and “the by-product” is whatever leaves the layer. No other isomer of what leaves was searched.", "series": [{"series": "Selective deposition: a molecule's loss from a layer of Si(nPr)Cl₃ [trichloro(propyl)silane] on each surface, by H₂ [hydrogen]", "what_changes": "the surface"}, {"series": "Selective deposition: a molecule's loss from a layer of each inhibitor on amorphous Si₃N₄ with 4.3 NH₂ and 4.3 NH per nm², by H₂ [hydrogen]", "what_changes": "the inhibitor"}, {"series": "Selective deposition: a molecule's loss from a layer of Si(nPr)Cl₃ [trichloro(propyl)silane] on amorphous Si₃N₄ with 4.3 NH₂ and 4.3 NH per nm², by each co-reactant", "what_changes": "the co-reactant"}], "method": {"slab": "The slab was cut from a glass that learned NEP potentials quenched from the melt, and that r²SCAN+rVV10 relaxed to zero stress. Its lower part is held, and the cut bonds there are capped with H. The learned PET-MAD-S 1.6 annealed both the glass and the slab's top, and r²SCAN+rVV10 then chose among several forms. It carries a layer of SiC₃H₇Cl₂ from Si(nPr)Cl₃, held by Si–N bonds, in place of some of the face's H (Si(nPr)Cl₃ + H* → SiC₃H₇Cl₂* + HCl), with 3 in the cell, or 2.6 per nm². Learned potentials proposed that packing, and it's full by our own criterion. For each sort of loss up to three molecules were tried, from the half that the potential finds better held (or the nearest pairs, for a disulfide), and the easiest is given. A weaker one may go sooner, and the last ones later. For this record DFT relaxed all but the 39 held atoms of the slab's 141 (Si₃₄C₉H₄₆N₄₆Cl₆), in a periodic cell of 10.73 by 10.87 Å at 87° (1.16 nm²) that is 30 Å high.", "dft": "Plane-wave PAW DFT, with a cutoff of 510 eV (around which the plane waves fade out), the Γ point alone, Gaussian smearing of 0.01 eV and a dipole correction. Each gas is one molecule in a box, at the same cutoff. Structures were converged on r²SCAN+rVV10's own forces, to 0.03 eV/Å unless a doubt says otherwise, by our optimiser, in which a learned potential only chooses the next point. Each energy is then a single point with a search for lower electronic states, magnetic ones included. The values in HSE06-D3(BJ), optB88-vdW, rev-vdW-DF2 and ωB97M-V are such single points on r²SCAN+rVV10's structures, and not those methods' own minima or saddles.", "search_for_poses": "The bound state is the lowest unreacted one that the searches for reactions met, so only places near the reacting sites were tried.", "search_for_reactions": "The sorts of reaction were chosen by rule, from the molecule's groups and the face's sites. Each was searched with the potential PET-MAD (PET-MAD-S 1.6, learned from r²SCAN without spin), with D3(BJ) added, from many docked starts at a few sites of each kind, by climbing from half-made bonds and by driving them. DFT followed the likeliest paths of the likeliest sorts, going by their tops and by how firmly their products are held. A product is its own path's, and a lower one may lie at another site. A saddle has a negative curvature in DFT, and was followed down on both sides. No barrier was searched for between the gas, the bound state and a path's own start. A lower path, or another reaction altogether, may exist.", "warnings": "The optimiser's points go through the program's interface for dynamics, which can warn of a trajectory's energy whenever the search jumps to an unrelated structure. A real change of electronic state at a given structure shows against its single point, and is then listed as a doubt.", "states": "All of these are r²SCAN+rVV10's, unless a key names another method. An atom's number is its place in the cell, and a bonded neighbour is any atom within about 1.3 times the sum of the covalent radii, which at a saddle can be a mere contact. Energies count from the surface before the step, with any arriving gas far away. An imaginary wavenumber is from DFT's curvature along a direction that the optimiser's model gave, so its size is a lower limit. A slab's gap and edges are those of the whole thin slab at its k-points, surface states and underside included, so they aren't the material's own. Where a molecule has no bound empty level, its LUMO is a state of its box. The dipole is the whole cell's, and is positive where its positive end is on top. Lists of vibrations hold the other atoms still, and so can give a smaller imaginary one. Positions are those of the molecule and the atoms that hold it, with the vacuum along +z."}, "known_errors": ["This method's transition states missed our check against measurements: r²SCAN+rVV10 put 18 of 19, mostly of small molecules on silicon and metals, lower against the gas than experiments do, and was off by 0.38 eV on average (76% of their mean size, or 3.7 decades in a rate at 250 °C), and rev-vdW-DF2 by 0.30 eV (59%). A second check judged r²SCAN+rVV10's mean errors by pass marks that we fixed beforehand. Its measurements are mostly of small molecules, and its desorptions mostly of weakly bound ones, near 200 K. The 55 free-energy barriers to desorption from metals were 22% off, mostly too high, which passes, but is no better than guessing one value for all (rev-vdW-DF2 was 30% off, mostly too low, and misses). Without Au and Ag r²SCAN+rVV10's error is 32%, which would miss. The 31 on bare oxides and graphite were 18% off, which passes (rev-vdW-DF2 was 29% off, and misses). The 20 prefactors of desorption were 1.5 decades off, mostly too high, which only just passes, but is no better than guessing one value for all. The 16 free-energy barriers to a first reaction on metals were 26% off, mostly too low, which misses (rev-vdW-DF2 was 26% off, mostly too low, and misses). The 14 free-energy barriers to a layer's decomposition on metals were 51% off, mostly too high, which misses, and is no better than guessing one value for all (rev-vdW-DF2 was 50% off, and misses). The worst was four times too high, in a perfect layer that left its fragments no free site, and 3 more layers gave no value. The 10 chances that a precursor reacts at a collision were 4.2 decades off, too high in 8, which misses, and is no better than guessing one value for all (rev-vdW-DF2 was 4.0 decades off, too high in 8, and misses). About half of those references are our estimates from the dose that saturates a face, whereas the calculation is for its best site. The 12 chances that H₂ or CH₄ reacts at a collision with a metal were 1.6 decades off, too high in 12, which passes (rev-vdW-DF2 was 1.0 decades off, too high in 10, and passes). The 43 full layers' densities were 27% off, which misses. On metals the outcome was right for 42 of 43 molecules that react on heating, and 18 of 27 that leave whole, which misses. Another 5 of its slowest cases hadn't ended. No rate was checked for a precursor of Mo, Ru or Hf, on a native oxide, or for any precursor on a layer.", "Outside the rates, energies are electronic ones, extrapolated to no smearing, with no zero-point, thermal or entropy terms and no spin–orbit coupling. They hold for this slab and coverage, and the slab's size wasn't varied for this case.", "The layer is one small, perfect patch, and its neighbours' rearranging adds noise to every energy. A molecule beside a gap, a step or an earlier loss may go much sooner. One that has made further bonds to the face or to its neighbours, which this layer leaves out, may go much later.", "These are calculated steps on ideal slabs, and no forecast of whether or where a film grows, even where the methods agree. A rule that we built on such steps called 22 of 50 published cases of selective deposition rightly (44%), where always saying “no selectivity” gets 25.", "The Si₃N₄ slab isn't in its lowest form. The values here count from the slab as it was prepared, unless they say otherwise."], "doubts": ["This is one patch of 1.2 nm² of one glass, whose sites differ from each other and from other patches'. Its top has tetrahedra that share an edge, which may be unusually reactive.", "Some of these results are doubtful; see the notes after them."], "binding": {"value": {"quantity": "adsorption energy, which is negative where it binds. With its sign turned it's the barrier to desorption, if none lies in the way of adsorption", "eV": {"r²SCAN+rVV10": -0.05, "HSE06-D3(BJ)": -0.07, "optB88-vdW": -0.08, "rev-vdW-DF2": -0.05, "ωB97M-V": -0.08}, "agreement": "The slab's 5 methods with dispersion agree on the sign, and span 0.03 eV, about a value near zero."}, "held_by": "no bond or hydrogen bond, going by distances", "shortest_distances_Å": {"its H to the face's Cl": 2.96}, "states": {"the surface alone": {"bonded_neighbours_Å": {"H120": "C117 1.09", "Cl141": "Si129 2.06"}, "bader_charges_e": {"H120": -0.01, "Cl141": -0.79}, "gap_eV": {"r²SCAN+rVV10": 3.98, "HSE06-D3(BJ)": 4.85}, "band_edges_from_the_vacuum_eV": {"r²SCAN+rVV10": {"highest_filled": -5.07, "lowest_empty": -1.09}, "HSE06-D3(BJ)": {"highest_filled": -5.71, "lowest_empty": -0.86}}, "dipole_e_Å": 0.11}, "the free molecule": {"bonded_neighbours_Å": {"H142": "H143 0.74", "H143": "H142 0.74"}, "bader_charges_e": {"H142": 0.0, "H143": 0.0}, "homo_lumo_gap_eV": {"r²SCAN+rVV10": 10.91, "HSE06-D3(BJ)": 11.49}}, "the bound molecule": {"bonded_neighbours_Å": {"H120": "C117 1.09", "Cl141": "Si129 2.07", "H142": "H143 0.74", "H143": "H142 0.74"}, "bader_charges_e": {"H120": -0.01, "Cl141": -0.79, "H142": -0.01, "H143": 0.01, "sum over the atoms from the gas": 0.0}, "gap_eV": {"r²SCAN+rVV10": 4.0, "HSE06-D3(BJ)": 4.91}, "dipole_e_Å": 0.11}}, "vibrations": {"method": "r²SCAN+rVV10, harmonic, with imaginary wavenumbers written as negative", "moving_atoms": "H2", "zero_point_energy_less_the_reactants_eV": 0.05, "wavenumbers_per_cm": [4390, 284, 204, 163, 134, 78]}, "positions_Å": "C117 2.54 3.60 18.03; H120 1.82 3.93 17.28; Si129 -4.39 6.97 15.34; Cl141 -3.34 5.32 16.00; H142 -0.45 3.47 16.82; H143 -0.93 3.97 17.08"}, "reactions": [{"sort": "the group's removal with the co-reactant", "equation": "C₃H₇Cl₂Si* + H₂ → C₃H₈Cl₂Si + H*", "reacting_bonds": {"where_the_path's_search_began": "with its hydrogen going to an NH bonded to two Si, for the first molecule that was tried", "bonds_to_form": ["Si116–H142", "H143–N93"], "bonds_to_break": ["H142–H143", "Si116–N93"]}, "outcome": "Two saddles were found on the path.", "doubts": ["Some of these results are doubtful; see the notes after them."], "values": [{"quantity": "barrier, from the bound molecule to the highest saddle", "eV": {"r²SCAN+rVV10": 2.02, "HSE06-D3(BJ)": 2.02, "optB88-vdW": 2.1, "rev-vdW-DF2": 1.99, "ωB97M-V": 2.21}, "agreement": "The slab's 5 methods with dispersion span 0.22 eV, or 11% of r²SCAN+rVV10's value."}, {"quantity": "energy of the highest saddle, from the reactants apart", "eV": {"r²SCAN+rVV10": 1.96, "HSE06-D3(BJ)": 1.95, "optB88-vdW": 2.01, "rev-vdW-DF2": 1.94, "ωB97M-V": 2.13}, "agreement": "The slab's 5 methods with dispersion agree on the sign, and span 0.19 eV, or 10% of r²SCAN+rVV10's value."}, {"quantity": "reaction energy with all the products on the surface, from the reactants apart", "eV": {"r²SCAN+rVV10": 0.56, "HSE06-D3(BJ)": 0.56, "optB88-vdW": 0.56, "rev-vdW-DF2": 0.56, "ωB97M-V": 0.59}, "agreement": "The slab's 5 methods with dispersion agree on the sign, and span 0.03 eV, or 5% of r²SCAN+rVV10's value."}, {"quantity": "reaction energy with the by-product in the gas, from the reactants apart", "eV": {"r²SCAN+rVV10": 1.14, "HSE06-D3(BJ)": 1.24, "optB88-vdW": 1.37, "rev-vdW-DF2": 1.07, "ωB97M-V": 1.33}, "agreement": "The slab's 5 methods with dispersion agree on the sign, and span 0.30 eV, or 26% of r²SCAN+rVV10's value."}, {"quantity": "desorption energy of the by-product, which includes the surface's relaxation afterwards, with no barrier searched for", "eV": {"r²SCAN+rVV10": 0.58, "HSE06-D3(BJ)": 0.68, "optB88-vdW": 0.82, "rev-vdW-DF2": 0.51, "ωB97M-V": 0.74}, "agreement": "The slab's 5 methods with dispersion agree on the sign, and span 0.31 eV, or 53% of r²SCAN+rVV10's value."}], "states": [{"state": "the path's start", "is": "a minimum", "energy_eV": 0.55, "lengths_Å": {"Si116–H142": 2.61, "H143–N93": 2.88, "H142–H143": 0.74, "Si116–N93": 1.71}}, {"state": "saddle 1", "is": "a saddle", "energy_eV": 1.96, "lengths_Å": {"Si116–H142": 1.71, "H143–N93": 1.27, "H142–H143": 1.08, "Si116–N93": 1.85}, "angles_deg": {"H143–H142–Si116": 76, "N93–Si116–H142": 76, "H142–H143–N93": 139, "Si116–N93–H143": 66}, "imaginary_wavenumber_per_cm": 1388, "bonded_neighbours_Å": {"N93": "H94 1.03, H143 1.27, Si62 1.78, Si116 1.85", "Si116": "H142 1.71, H143 1.78, N93 1.85, C119 1.88, Cl127 2.09, Cl128 2.17", "H142": "Si116 1.71", "H143": "N93 1.27, Si116 1.78"}, "bader_charges_e": {"N93": -1.85, "Si116": 2.96, "H142": -0.54, "H143": 0.36}, "gap_eV": {"r²SCAN+rVV10": 3.98, "HSE06-D3(BJ)": 4.9}, "dipole_e_Å": -0.06}, {"state": "intermediate 1", "is": "a minimum", "energy_eV": 0.96, "lengths_Å": {"Si116–H142": 1.51, "H143–N93": 1.02, "H142–H143": 2.37, "Si116–N93": 1.92}}, {"state": "saddle 2", "is": "a saddle", "energy_eV": 1.09, "lengths_Å": {"Si116–H142": 1.49, "H143–N93": 1.02, "H142–H143": 2.4, "Si116–N93": 2.04}, "angles_deg": {"H143–H142–Si116": 74, "N93–Si116–H142": 83, "H142–H143–N93": 76, "Si116–N93–H143": 101}, "imaginary_wavenumber_per_cm": 46, "bonded_neighbours_Å": {"N93": "H143 1.02, H94 1.04, Si62 1.81, Si116 2.04", "Si116": "H142 1.49, C119 1.87, N93 2.04, Cl128 2.17, Cl127 2.19", "H142": "Si116 1.49", "H143": "N93 1.02"}, "bader_charges_e": {"N93": -1.66, "Si116": 2.9, "H142": -0.7, "H143": 0.39}, "gap_eV": {"r²SCAN+rVV10": 4.01, "HSE06-D3(BJ)": 4.94}, "dipole_e_Å": -0.29}, {"state": "the path's end", "is": "a minimum", "energy_eV": 0.56, "lengths_Å": {"Si116–H142": 1.48, "H143–N93": 1.01, "H142–H143": 2.38, "Si116–N93": 3.46}, "bonded_neighbours_Å": {"N93": "H143 1.01, H94 1.01, Si62 1.71", "Si116": "H142 1.48, C119 1.84, Cl128 2.05, Cl127 2.06", "H142": "Si116 1.48", "H143": "N93 1.01"}, "bader_charges_e": {"N93": -1.6, "Si116": 2.91, "H142": -0.68, "H143": 0.38}, "gap_eV": {"r²SCAN+rVV10": 4.07, "HSE06-D3(BJ)": 4.95}, "dipole_e_Å": 0.1}, {"state": "the surface after the step", "is": "a minimum", "lengths_Å": {"H143–N93": 1.01}, "bonded_neighbours_Å": {"N93": "H143 1.01, H94 1.01, Si62 1.70", "H143": "N93 1.01"}, "bader_charges_e": {"N93": -1.61, "H143": 0.4}, "gap_eV": {"r²SCAN+rVV10": 3.96, "HSE06-D3(BJ)": 4.72}, "band_edges_from_the_vacuum_eV": {"r²SCAN+rVV10": {"highest_filled": -4.98, "lowest_empty": -1.03}, "HSE06-D3(BJ)": {"highest_filled": -5.62, "lowest_empty": -0.9}}, "dipole_e_Å": 0.17}, {"state": "the leaving gas", "is": "a molecule of SiC₃H₈Cl₂", "lengths_Å": {"Si116–H142": 1.48}, "bonded_neighbours_Å": {"Si116": "H142 1.48, C119 1.85, Cl128 2.05, Cl127 2.05", "H142": "Si116 1.48"}, "bader_charges_e": {"Si116": 2.92, "H142": -0.68}, "homo_lumo_gap_eV": {"r²SCAN+rVV10": 7.21, "HSE06-D3(BJ)": 7.65}}], "vibrations_at_its_top": {"method": "r²SCAN+rVV10, harmonic, with imaginary wavenumbers written as negative", "moving_atoms": "C3H10Cl2NSi", "zero_point_energy_less_the_reactants_eV": 0.13, "wavenumbers_per_cm": [3293, 3092, 3079, 3067, 3047, 3016, 3007, 2982, 1873, 1752, 1498, 1488, 1482, 1424, 1407, 1394, 1351, 1319, 1239, 1220, 1154, 1119, 1084, 1046, 1015, 915, 899, 812, 740, 729, 700, 647, 568, 487, 418, 374, 357, 300, 260, 236, 201, 164, 144, 120, 107, 102, 75, 62, 58, 32, -1383]}, "positions_Å": {"saddle 1": "Si62 6.44 1.75 12.54; N93 6.18 2.75 13.99; H94 6.93 3.44 14.11; Si116 5.50 2.16 15.60; C117 2.99 4.56 18.08; C118 3.35 3.54 17.02; C119 4.84 3.22 17.00; H120 3.50 5.51 17.89; H121 3.27 4.22 19.08; H122 1.91 4.77 18.09; H123 2.79 2.62 17.19; H124 3.05 3.92 16.04; H125 5.14 2.70 17.92; H126 5.43 4.14 16.99; Cl127 4.84 0.18 15.58; Cl128 7.42 1.77 16.52; H142 4.11 2.59 14.70; H143 4.93 2.95 14.12", "the surface after the step": "Si62 6.43 1.75 12.54; N93 6.23 2.76 13.89; H94 6.82 3.55 14.11; H143 5.36 2.77 14.40"}, "notes_on_the_results": {"doubts": ["The path's start lies 0.60 eV above the adsorbed complex. No path up to it was converged, so a higher saddle may lie there."]}}], "rates": {"about": "Rates are by transition-state theory, from each named method's energies on r²SCAN+rVV10's structures, with a value for each temperature. The spread is the range of the methods' logarithms. rev-vdW-DF2 and optB88-vdW are close kin, so their agreement shows little. Gases are ideal, with their translation, rigid rotation, symmetry number and spin. Calculated vibrations are r²SCAN+rVV10's harmonic ones, of the whole molecule and of the surface's light atoms that it engages. A small imaginary one counts as real, and any under 50 cm⁻¹ is raised to that. Every site is taken to cover 0.2 nm², to match the calculated one, to ignore its neighbours and to trap each molecule that strikes it while it's empty. Desorption follows from that by detailed balance. “At once” marks a constant over kT/h, about 10¹³ s⁻¹, where this theory fails and no spread is given. A reaction's rate is how fast an unreacted site is converted for good, if that were its only reaction. A layer's group that leaves as a molecule counts as lost only once it's in the gas. The rate includes the wait for a molecule, so it can't exceed the collisions, and methods that all reach that limit may still differ on the barrier. Tunnelling, other conformers and a weakly bound molecule's free gliding are left out, so the spread isn't the whole error. These are single steps on an ideal face, and not rates of growth.", "celsius": [150, 250, 350, 450], "gas_pressure_Pa": 10, "log10_collisions_with_a_site_per_second": [5.3, 5.2, 5.2, 5.1], "the_whole_molecule": {"vibrations": "calculated", "entropy_of_adsorption_J_per_mol_K_at_250_C_and_1_bar": -70, "desorption": {"log10_rate_constant_per_second": {"r²SCAN+rVV10": ["at once", "at once", 13.0, 12.9], "rev-vdW-DF2": ["at once", "at once", 13.0, 12.9], "optB88-vdW": [12.8, 12.8, 12.7, 12.7], "HSE06-D3(BJ)": [12.9, 12.9, 12.8, 12.8], "ωB97M-V": [12.8, 12.8, 12.8, 12.7], "spread": [null, null, 0.3, 0.2]}}, "log10_share_of_sites_taken_if_it_did_not_react": {"r²SCAN+rVV10": [-7.9, -7.8, -7.8, -7.8], "rev-vdW-DF2": [-7.9, -7.9, -7.8, -7.8], "optB88-vdW": [-7.5, -7.5, -7.6, -7.5], "HSE06-D3(BJ)": [-7.7, -7.7, -7.7, -7.7], "ωB97M-V": [-7.6, -7.6, -7.6, -7.6], "spread": [0.4, 0.4, 0.2, 0.3]}}, "reactions": [{"equation": "C₃H₇Cl₂Si* + H₂ → C₃H₈Cl₂Si + H*", "vibrations": "calculated", "over_its_transition_state_from_the_bound_molecule": {"log10_prefactor_per_second_at_250_C": 10.0, "arrhenius_activation_energy_eV_at_250_C": {"r²SCAN+rVV10": 2.0, "rev-vdW-DF2": 1.97, "optB88-vdW": 2.08, "HSE06-D3(BJ)": 2.0, "ωB97M-V": 2.19}, "log10_rate_constant_per_second": {"r²SCAN+rVV10": [-13.8, -9.2, -6.1, -3.9], "rev-vdW-DF2": [-13.5, -9.0, -5.9, -3.7], "optB88-vdW": [-14.8, -10.0, -6.8, -4.5], "HSE06-D3(BJ)": [-13.8, -9.3, -6.2, -3.9], "ωB97M-V": [-16.1, -11.1, -7.7, -5.3], "spread": [2.6, 2.1, 1.8, 1.6]}}, "log10_reverse_rate_constant_per_second": {"r²SCAN+rVV10": [-3.3, -0.5, 1.5, 2.9], "rev-vdW-DF2": [-3.1, -0.3, 1.7, 3.1], "optB88-vdW": [-4.0, -1.0, 1.0, 2.5], "HSE06-D3(BJ)": [-3.3, -0.4, 1.6, 3.0], "ωB97M-V": [-5.0, -1.8, 0.4, 1.9], "spread": [1.9, 1.5, 1.3, 1.2]}, "desorption_of_its_by_product": {"log10_rate_constant_per_second": {"r²SCAN+rVV10": [12.3, "at once", "at once", "at once"], "rev-vdW-DF2": ["at once", "at once", "at once", "at once"], "optB88-vdW": [9.4, 11.1, 12.1, 12.9], "HSE06-D3(BJ)": [11.1, 12.4, "at once", "at once"], "ωB97M-V": [10.4, 11.8, 12.8, "at once"]}}, "log10_chance_that_a_colliding_molecule_reacts_before_it_leaves": {"r²SCAN+rVV10": [-26.9, -22.3, -19.1, -16.8], "rev-vdW-DF2": [-26.6, -22.0, -18.9, -16.7], "optB88-vdW": [-27.5, -22.8, -19.5, -17.2], "HSE06-D3(BJ)": [-26.8, -22.2, -19.0, -16.7], "ωB97M-V": [-28.9, -23.9, -20.5, -18.0], "spread": [2.3, 1.9, 1.6, 1.3]}, "log10_rate_per_site_per_second": {"r²SCAN+rVV10": [-21.7, -17.1, -14.0, -11.7], "rev-vdW-DF2": [-21.4, -16.8, -13.8, -11.5], "optB88-vdW": [-22.3, -17.5, -14.3, -12.0], "HSE06-D3(BJ)": [-21.5, -16.9, -13.8, -11.6], "ωB97M-V": [-23.7, -18.7, -15.3, -12.9], "spread": [2.3, 1.9, 1.5, 1.4]}}]}, "notes_on_the_results": {"doubts": ["The layer is crowded, in that its weakest molecule gains 0.6 eV less than a lone one in r²SCAN+rVV10. Any one molecule's loss can relieve that, so a fast loss may only thin the layer."]}, "run_times": ["r²SCAN+rVV10 relaxation, with the learned potential PET-MAD choosing the steps, 5 runs (129 to 143 atoms): 37 to 147 s each on 16 vCPUs (AMD EPYC, Intel Xeon).", "r²SCAN+rVV10 single point, with a search for lower electronic states, 10 runs (129 to 143 atoms): 41 to 204 s each on 16 vCPUs (AMD EPYC, Intel Xeon).", "r²SCAN+rVV10 relaxation of a molecule in the DFT code, with the learned potential PET-MAD choosing the steps, 2 runs (2 to 14 atoms): 15 to 110 s each on 8 vCPUs (AMD EPYC, Intel Xeon).", "r²SCAN+rVV10 single point of a molecule in the DFT code, with a search for lower electronic states, 2 runs (2 to 14 atoms): 15 to 104 s each on 8 vCPUs (AMD EPYC, Intel Xeon).", "search for the step's paths with the learned potential PET-MAD and D3(BJ) (143 atoms): 7,530 s on 32 vCPUs (AMD EPYC).", "r²SCAN+rVV10 search for saddles and their ends in the DFT code, with the learned potential PET-MAD choosing the steps (143 atoms): 824 s on 16 vCPUs (AMD EPYC).", "anneals by molecular dynamics, and relaxations with a learned potential, and not DFT (129 atoms): 82 s on one shared H100.", "rev-vdW-DF2 single point of a molecule in the DFT code, with a search for lower electronic states, 2 runs (2 to 14 atoms): 9 to 190 s each on 8 vCPUs (AMD EPYC, Intel Xeon).", "optB88-vdW single point of a molecule in the DFT code, with a search for lower electronic states, 2 runs (2 to 14 atoms): 10 to 184 s each on 8 vCPUs (AMD EPYC, Intel Xeon).", "HSE06-D3(BJ) single point of a molecule in the DFT code, with a search for lower electronic states, 2 runs (2 to 14 atoms): 16 to 183 s each on 8 vCPUs (Intel Xeon).", "ωB97M-V single point of a molecule in the DFT code, with a search for lower electronic states, 2 runs (2 to 14 atoms): 22 to 426 s each on 8 vCPUs (AMD EPYC, Intel Xeon).", "rev-vdW-DF2 single point, with a search for lower electronic states (141 atoms): 96 s on 16 vCPUs (Intel Xeon).", "optB88-vdW single point, with a search for lower electronic states (141 atoms): 225 s on 16 vCPUs (Intel Xeon).", "HSE06-D3(BJ) single point, with a search for lower electronic states (141 atoms): 214 s on 16 vCPUs (Intel Xeon).", "ωB97M-V single point, with a search for lower electronic states (141 atoms): 496 s on 16 vCPUs (AMD EPYC).", "rev-vdW-DF2 single points on 5 structures in the DFT code, with a search for lower electronic states (143 atoms): 920 s on 16 vCPUs (Intel Xeon).", "optB88-vdW single points on 5 structures in the DFT code, with a search for lower electronic states (143 atoms): 181 s on 16 vCPUs (AMD EPYC).", "HSE06-D3(BJ) single points on 5 structures in the DFT code, with a search for lower electronic states (143 atoms): 979 s on 16 vCPUs (Intel Xeon).", "ωB97M-V single points on 5 structures in the DFT code, with a search for lower electronic states (143 atoms): 2,562 s on 16 vCPUs (AMD EPYC).", "r²SCAN+rVV10 force constants by finite differences in the DFT code, 8 runs (129 to 143 atoms): 88 to 1,367 s each on 16 vCPUs (AMD EPYC, Intel Xeon).", "r²SCAN+rVV10 force constants by finite differences in the DFT code, 2 runs (2 to 14 atoms): 29 to 971 s each on 8 vCPUs (AMD EPYC, Intel Xeon)."]}